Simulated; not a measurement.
{"series": "Gases splitting across Ga–O in amorphous Ga₂O₃", "what_changes": "the gas", "about": "These values are gathered from the members' own records, and the series may have further members that aren't given here. A pair of members is compared in the methods that have both. The methods disagree on it if two put it in opposite orders, each by more than any stated margin, and it's otherwise too close to tell if one is within that margin. Signs are counted likewise. A percentage is null where the mean size is within the margin. Agreement between methods doesn't show that they're right.", "quantities": [{"quantity": "the lowest top over the free gas, in eV", "methods_and_checks": ["Plane-wave PAW DFT in VASP 6.6.1, at Γ, in periodic amorphous cells with no surface, which a learned potential quenched or annealed and DFT relaxed. The learned potential PET-MAD searched the bonds, and r²SCAN+rVV10 repeated a few. The other methods are single points at its structures. A molecule H–Y splits across a bond M–X, to give M–Y and X–H. It reacts, with no second one to help it, and energies have no zero-point term. A top is a path's highest saddle, and its barrier counts from the lowest minimum found before it, inside the film. A lowest value is among the few bonds that DFT repeated, and a typical one is a mean over about three near the potential's median. Energies over the free gas include the strain of making room in a cell of fixed volume, which a surface would spare, and which can outweigh the bonds' own energies in a dense film or for a large molecule. At a metal, Y usually ends among several cations, of which M is only one and needn't be the nearest, so a film's different bonds can give much the same products. In a silicate X may have no second Si, so that the reaction there cuts no bridge between two Si. These reactions missed our thin check against measurements: the lowest energies of reaction were about 1.1 eV (530%) too low, the measured ones lay between our lowest and typical ones, and one of three orders was wrong. In small molecules all four functionals put such tops about 0.2 eV (15%) under CCSD(T)'s, so their agreement doesn't bound the error. A typical value is also unsure by about 0.2 eV (11 to 27%), from the choice of bonds. In films with a metal, a harder search moved values by up to 0.4 eV (about half their size), and a large molecule's typical ones by far more."], "members": [{"member": "H₂", "note": "With the gas taken from the path's start, the film relaxes to a form 0.20 eV over its first, so energies over the bare film may be too high by as much, and the barrier off by as much.", "r²SCAN+rVV10": 0.39, "r²SCAN": 0.51, "rev-vdW-DF2": 0.38, "PBE0-D3(BJ)": 0.4}, {"member": "NH₃", "note": "M and X stay bonded. With the gas taken from the path's start, the film relaxes to a form 0.20 eV over its first, so energies over the bare film may be too high by as much, and the barrier off by as much.", "r²SCAN+rVV10": -0.32, "r²SCAN": 0.03, "rev-vdW-DF2": -0.14, "PBE0-D3(BJ)": -0.21}, {"member": "H₂O", "note": "Of the 6 bonds studied, the molecule falls apart from a start with the bond already open at 1. The lowest start from which it falls apart lies about 0.7 eV under the free gas, in r²SCAN+rVV10."}, {"member": "HF", "note": "Of the 6 bonds studied, the molecule falls apart with no barrier once it's put there at 3 and falls apart from a start with the bond already open at 1. The lowest start from which it falls apart lies about 0.9 eV under the free gas, in r²SCAN+rVV10. By the potential, the molecule splits at another bond first at 7 of 24 random bonds, so it may have easier ways to react."}, {"member": "H₂S", "note": "Of the 5 bonds studied, the molecule falls apart with no barrier once it's put there at 1 and falls apart from a start with the bond already open at 1. The lowest start from which it falls apart lies about 0.0 eV under the free gas, in r²SCAN+rVV10."}, {"member": "HCl", "note": "Of the 6 bonds studied, the molecule falls apart with no barrier once it's put there at 3, splits at another bond first at 2 and falls apart from a start with the bond already open at 1. The lowest start from which it falls apart lies about 0.2 eV under the free gas, in r²SCAN+rVV10. By the potential, the molecule splits at another bond first at 5 of 24 random bonds, so it may have easier ways to react."}, {"member": "HBr", "note": "Of the 5 bonds studied, the molecule falls apart with no barrier once it's put there at 4 and falls apart from a start with the bond already open at 1. The lowest start from which it falls apart lies about 0.1 eV over the free gas, in r²SCAN+rVV10. By the potential, the molecule splits at another bond first at 7 of 24 random bonds, so it may have easier ways to react."}], "agreement": {"margin": 0.1, "all methods": {"on_each_member's_sign": {"agree": 1, "disagree": 0, "too_close_to_tell": 1}, "on_each_pair's_order": {"agree": 1, "disagree": 0}}, "r²SCAN against r²SCAN+rVV10": {"on_each_member's_sign": {"agree": 1, "disagree": 0, "too_close_to_tell": 1}, "on_each_pair's_order": {"agree": 1, "disagree": 0}, "mean_difference": 0.235, "mean_absolute_difference_as_percent_of_the_mean_size": 66.2, "mean_absolute_difference_in_changes_between_members_as_percent_of_their_mean_size": 32.4}, "rev-vdW-DF2 against r²SCAN+rVV10": {"on_each_member's_sign": {"agree": 2, "disagree": 0}, "on_each_pair's_order": {"agree": 1, "disagree": 0}, "mean_difference": 0.085, "mean_absolute_difference_as_percent_of_the_mean_size": 26.8, "mean_absolute_difference_in_changes_between_members_as_percent_of_their_mean_size": 26.8}, "PBE0-D3(BJ) against r²SCAN+rVV10": {"on_each_member's_sign": {"agree": 2, "disagree": 0}, "on_each_pair's_order": {"agree": 1, "disagree": 0}, "mean_difference": 0.06, "mean_absolute_difference_as_percent_of_the_mean_size": 16.9, "mean_absolute_difference_in_changes_between_members_as_percent_of_their_mean_size": 14.1}}}, {"quantity": "the barrier at the bond with the lowest top, in eV", "methods_and_checks": ["Plane-wave PAW DFT in VASP 6.6.1, at Γ, in periodic amorphous cells with no surface, which a learned potential quenched or annealed and DFT relaxed. The learned potential PET-MAD searched the bonds, and r²SCAN+rVV10 repeated a few. The other methods are single points at its structures. A molecule H–Y splits across a bond M–X, to give M–Y and X–H. It reacts, with no second one to help it, and energies have no zero-point term. A top is a path's highest saddle, and its barrier counts from the lowest minimum found before it, inside the film. A lowest value is among the few bonds that DFT repeated, and a typical one is a mean over about three near the potential's median. Energies over the free gas include the strain of making room in a cell of fixed volume, which a surface would spare, and which can outweigh the bonds' own energies in a dense film or for a large molecule. At a metal, Y usually ends among several cations, of which M is only one and needn't be the nearest, so a film's different bonds can give much the same products. In a silicate X may have no second Si, so that the reaction there cuts no bridge between two Si. These reactions missed our thin check against measurements: the lowest energies of reaction were about 1.1 eV (530%) too low, the measured ones lay between our lowest and typical ones, and one of three orders was wrong. In small molecules all four functionals put such tops about 0.2 eV (15%) under CCSD(T)'s, so their agreement doesn't bound the error. A typical value is also unsure by about 0.2 eV (11 to 27%), from the choice of bonds. In films with a metal, a harder search moved values by up to 0.4 eV (about half their size), and a large molecule's typical ones by far more."], "members": [{"member": "H₂", "note": "With the gas taken from the path's start, the film relaxes to a form 0.20 eV over its first, so energies over the bare film may be too high by as much, and the barrier off by as much.", "r²SCAN+rVV10": 0.51, "r²SCAN": 0.51, "rev-vdW-DF2": 0.45, "PBE0-D3(BJ)": 0.54}, {"member": "NH₃", "note": "M and X stay bonded. With the gas taken from the path's start, the film relaxes to a form 0.20 eV over its first, so energies over the bare film may be too high by as much, and the barrier off by as much.", "r²SCAN+rVV10": 0.85, "r²SCAN": 0.86, "rev-vdW-DF2": 0.91, "PBE0-D3(BJ)": 0.89}, {"member": "H₂O", "note": "Of the 6 bonds studied, the molecule falls apart from a start with the bond already open at 1."}, {"member": "HF", "note": "Of the 6 bonds studied, the molecule falls apart with no barrier once it's put there at 3 and falls apart from a start with the bond already open at 1. By the potential, the molecule splits at another bond first at 7 of 24 random bonds, so it may have easier ways to react."}, {"member": "H₂S", "note": "Of the 5 bonds studied, the molecule falls apart with no barrier once it's put there at 1 and falls apart from a start with the bond already open at 1."}, {"member": "HCl", "note": "Of the 6 bonds studied, the molecule falls apart with no barrier once it's put there at 3, splits at another bond first at 2 and falls apart from a start with the bond already open at 1. By the potential, the molecule splits at another bond first at 5 of 24 random bonds, so it may have easier ways to react."}, {"member": "HBr", "note": "Of the 5 bonds studied, the molecule falls apart with no barrier once it's put there at 4 and falls apart from a start with the bond already open at 1. By the potential, the molecule splits at another bond first at 7 of 24 random bonds, so it may have easier ways to react."}], "agreement": {"margin": 0.1, "all methods": {"on_each_member's_sign": {"agree": 2, "disagree": 0}, "on_each_pair's_order": {"agree": 1, "disagree": 0}}, "r²SCAN against r²SCAN+rVV10": {"on_each_member's_sign": {"agree": 2, "disagree": 0}, "on_each_pair's_order": {"agree": 1, "disagree": 0}, "mean_difference": 0.005, "mean_absolute_difference_as_percent_of_the_mean_size": 0.7, "mean_absolute_difference_in_changes_between_members_as_percent_of_their_mean_size": 2.9}, "rev-vdW-DF2 against r²SCAN+rVV10": {"on_each_member's_sign": {"agree": 2, "disagree": 0}, "on_each_pair's_order": {"agree": 1, "disagree": 0}, "mean_difference": 0.0, "mean_absolute_difference_as_percent_of_the_mean_size": 8.8, "mean_absolute_difference_in_changes_between_members_as_percent_of_their_mean_size": 35.3}, "PBE0-D3(BJ) against r²SCAN+rVV10": {"on_each_member's_sign": {"agree": 2, "disagree": 0}, "on_each_pair's_order": {"agree": 1, "disagree": 0}, "mean_difference": 0.035, "mean_absolute_difference_as_percent_of_the_mean_size": 5.1, "mean_absolute_difference_in_changes_between_members_as_percent_of_their_mean_size": 2.9}}}, {"quantity": "the lowest energy of reaction, in eV", "methods_and_checks": ["Plane-wave PAW DFT in VASP 6.6.1, at Γ, in periodic amorphous cells with no surface, which a learned potential quenched or annealed and DFT relaxed. The learned potential PET-MAD searched the bonds, and r²SCAN+rVV10 repeated a few. The other methods are single points at its structures. A molecule H–Y splits across a bond M–X, to give M–Y and X–H. It reacts, with no second one to help it, and energies have no zero-point term. A top is a path's highest saddle, and its barrier counts from the lowest minimum found before it, inside the film. A lowest value is among the few bonds that DFT repeated, and a typical one is a mean over about three near the potential's median. Energies over the free gas include the strain of making room in a cell of fixed volume, which a surface would spare, and which can outweigh the bonds' own energies in a dense film or for a large molecule. At a metal, Y usually ends among several cations, of which M is only one and needn't be the nearest, so a film's different bonds can give much the same products. In a silicate X may have no second Si, so that the reaction there cuts no bridge between two Si. These reactions missed our thin check against measurements: the lowest energies of reaction were about 1.1 eV (530%) too low, the measured ones lay between our lowest and typical ones, and one of three orders was wrong. In small molecules all four functionals put such tops about 0.2 eV (15%) under CCSD(T)'s, so their agreement doesn't bound the error. A typical value is also unsure by about 0.2 eV (11 to 27%), from the choice of bonds. In films with a metal, a harder search moved values by up to 0.4 eV (about half their size), and a large molecule's typical ones by far more."], "members": [{"member": "H₂", "note": "H₂ might instead reduce the cations, with both H on O, which wasn't searched, and may end far lower. M and X stay bonded.", "r²SCAN+rVV10": -0.66, "r²SCAN": -0.52, "rev-vdW-DF2": -0.52, "PBE0-D3(BJ)": -0.69}, {"member": "NH₃", "note": "M and X stay bonded. With the gas taken from the path's start, the film relaxes to a form 0.20 eV over its first, so energies over the bare film may be too high by as much, and the barrier off by as much.", "r²SCAN+rVV10": -1.18, "r²SCAN": -0.83, "rev-vdW-DF2": -0.97, "PBE0-D3(BJ)": -1.07}, {"member": "H₂O", "note": "M and X stay bonded.", "r²SCAN+rVV10": -1.34, "r²SCAN": -1.05, "rev-vdW-DF2": -1.1, "PBE0-D3(BJ)": -1.13}, {"member": "HF", "note": "M and X stay bonded.", "r²SCAN+rVV10": -1.88, "r²SCAN": -1.67, "rev-vdW-DF2": -1.54, "PBE0-D3(BJ)": -1.62}, {"member": "H₂S", "note": "M and X stay bonded.", "r²SCAN+rVV10": -1.11, "r²SCAN": -0.64, "rev-vdW-DF2": -0.84, "PBE0-D3(BJ)": -1.15}, {"member": "HCl", "note": "M and X stay bonded.", "r²SCAN+rVV10": -1.69, "r²SCAN": -1.3, "rev-vdW-DF2": -1.36, "PBE0-D3(BJ)": -1.65}, {"member": "HBr", "note": "M and X stay bonded.", "r²SCAN+rVV10": -1.68, "r²SCAN": -1.22, "rev-vdW-DF2": -1.33, "PBE0-D3(BJ)": -1.72}], "agreement": {"margin": 0.1, "all methods": {"on_each_member's_sign": {"agree": 7, "disagree": 0}, "on_each_pair's_order": {"agree": 15, "disagree": 0, "too_close_to_tell": 6}}, "r²SCAN against r²SCAN+rVV10": {"on_each_member's_sign": {"agree": 7, "disagree": 0}, "on_each_pair's_order": {"agree": 19, "disagree": 0, "too_close_to_tell": 2}, "mean_difference": 0.33, "mean_absolute_difference_as_percent_of_the_mean_size": 24.2, "mean_absolute_difference_in_changes_between_members_as_percent_of_their_mean_size": 29.9}, "rev-vdW-DF2 against r²SCAN+rVV10": {"on_each_member's_sign": {"agree": 7, "disagree": 0}, "on_each_pair's_order": {"agree": 19, "disagree": 0, "too_close_to_tell": 2}, "mean_difference": 0.269, "mean_absolute_difference_as_percent_of_the_mean_size": 19.7, "mean_absolute_difference_in_changes_between_members_as_percent_of_their_mean_size": 18.4}, "PBE0-D3(BJ) against r²SCAN+rVV10": {"on_each_member's_sign": {"agree": 7, "disagree": 0}, "on_each_pair's_order": {"agree": 15, "disagree": 0, "too_close_to_tell": 6}, "mean_difference": 0.0729, "mean_absolute_difference_as_percent_of_the_mean_size": 7.7, "mean_absolute_difference_in_changes_between_members_as_percent_of_their_mean_size": 28.9}}}, {"quantity": "a typical top over the free gas, in eV", "methods_and_checks": ["Plane-wave PAW DFT in VASP 6.6.1, at Γ, in periodic amorphous cells with no surface, which a learned potential quenched or annealed and DFT relaxed. The learned potential PET-MAD searched the bonds, and r²SCAN+rVV10 repeated a few. The other methods are single points at its structures. A molecule H–Y splits across a bond M–X, to give M–Y and X–H. It reacts, with no second one to help it, and energies have no zero-point term. A top is a path's highest saddle, and its barrier counts from the lowest minimum found before it, inside the film. A lowest value is among the few bonds that DFT repeated, and a typical one is a mean over about three near the potential's median. Energies over the free gas include the strain of making room in a cell of fixed volume, which a surface would spare, and which can outweigh the bonds' own energies in a dense film or for a large molecule. At a metal, Y usually ends among several cations, of which M is only one and needn't be the nearest, so a film's different bonds can give much the same products. In a silicate X may have no second Si, so that the reaction there cuts no bridge between two Si. These reactions missed our thin check against measurements: the lowest energies of reaction were about 1.1 eV (530%) too low, the measured ones lay between our lowest and typical ones, and one of three orders was wrong. In small molecules all four functionals put such tops about 0.2 eV (15%) under CCSD(T)'s, so their agreement doesn't bound the error. A typical value is also unsure by about 0.2 eV (11 to 27%), from the choice of bonds. In films with a metal, a harder search moved values by up to 0.4 eV (about half their size), and a large molecule's typical ones by far more."], "members": [{"member": "H₂", "note": "It's over 3 bonds. M and X stay bonded at 1 of them. A doubt at one of them: The path's own end is only 0.17 eV under its top, so the way on to the products' lowest form may pass higher.", "r²SCAN+rVV10": 2.16, "r²SCAN": 2.29, "rev-vdW-DF2": 2.22, "PBE0-D3(BJ)": 2.18}, {"member": "NH₃", "note": "It's over 3 bonds. M and X stay bonded at 2 of them. A doubt at one of them: With the gas taken from the path's start, the film relaxes to a form 0.30 eV over its first, so energies over the bare film may be too high by as much, and the barrier off by as much. The path's own end is only 0.04 eV under its top, so the way on to the products' lowest form may pass higher. A doubt at one of them: With the gas taken from the path's start, the film relaxes to a form 0.30 eV over its first, so energies over the bare film may be too high by as much, and the barrier off by as much.", "r²SCAN+rVV10": 2.16, "r²SCAN": 2.51, "rev-vdW-DF2": 2.33, "PBE0-D3(BJ)": 2.26}, {"member": "H₂O", "note": "It's over 3 bonds. The potential found a path of this reaction's own at only 15 of 24 random bonds. M and X stay bonded at 3 of them.", "r²SCAN+rVV10": 1.29, "r²SCAN": 1.57, "rev-vdW-DF2": 1.54, "PBE0-D3(BJ)": 1.46}, {"member": "HF", "note": "Of the 3 typical bonds studied, the molecule falls apart with no barrier once it's put there at 1 and falls apart from a start with the bond already open at 1."}, {"member": "H₂S", "note": "It's over 2 bonds. The potential found a path of this reaction's own at only 10 of 24 random bonds. Of the 3 typical bonds studied, the molecule falls apart from a start with the bond already open at 1. M and X stay bonded at 1 of them.", "r²SCAN+rVV10": 2.29, "r²SCAN": 2.76, "rev-vdW-DF2": 2.48, "PBE0-D3(BJ)": 2.29}, {"member": "HCl", "note": "Of the 3 typical bonds studied, the molecule falls apart with no barrier once it's put there at 2 and falls apart from a start with the bond already open at 1."}, {"member": "HBr", "note": "Of the 3 typical bonds studied, the molecule falls apart with no barrier once it's put there at 2 and falls apart from a start with the bond already open at 1."}], "agreement": {"margin": 0.1, "all methods": {"on_each_member's_sign": {"agree": 4, "disagree": 0}, "on_each_pair's_order": {"agree": 4, "disagree": 0, "too_close_to_tell": 2}}, "r²SCAN against r²SCAN+rVV10": {"on_each_member's_sign": {"agree": 4, "disagree": 0}, "on_each_pair's_order": {"agree": 5, "disagree": 0, "too_close_to_tell": 1}, "mean_difference": 0.307, "mean_absolute_difference_as_percent_of_the_mean_size": 15.6, "mean_absolute_difference_in_changes_between_members_as_percent_of_their_mean_size": 36.3}, "rev-vdW-DF2 against r²SCAN+rVV10": {"on_each_member's_sign": {"agree": 4, "disagree": 0}, "on_each_pair's_order": {"agree": 5, "disagree": 0, "too_close_to_tell": 1}, "mean_difference": 0.167, "mean_absolute_difference_as_percent_of_the_mean_size": 8.5, "mean_absolute_difference_in_changes_between_members_as_percent_of_their_mean_size": 19.7}, "PBE0-D3(BJ) against r²SCAN+rVV10": {"on_each_member's_sign": {"agree": 4, "disagree": 0}, "on_each_pair's_order": {"agree": 4, "disagree": 0, "too_close_to_tell": 2}, "mean_difference": 0.0725, "mean_absolute_difference_as_percent_of_the_mean_size": 3.7, "mean_absolute_difference_in_changes_between_members_as_percent_of_their_mean_size": 19.7}}}, {"quantity": "a typical energy of reaction, in eV", "methods_and_checks": ["Plane-wave PAW DFT in VASP 6.6.1, at Γ, in periodic amorphous cells with no surface, which a learned potential quenched or annealed and DFT relaxed. The learned potential PET-MAD searched the bonds, and r²SCAN+rVV10 repeated a few. The other methods are single points at its structures. A molecule H–Y splits across a bond M–X, to give M–Y and X–H. It reacts, with no second one to help it, and energies have no zero-point term. A top is a path's highest saddle, and its barrier counts from the lowest minimum found before it, inside the film. A lowest value is among the few bonds that DFT repeated, and a typical one is a mean over about three near the potential's median. Energies over the free gas include the strain of making room in a cell of fixed volume, which a surface would spare, and which can outweigh the bonds' own energies in a dense film or for a large molecule. At a metal, Y usually ends among several cations, of which M is only one and needn't be the nearest, so a film's different bonds can give much the same products. In a silicate X may have no second Si, so that the reaction there cuts no bridge between two Si. These reactions missed our thin check against measurements: the lowest energies of reaction were about 1.1 eV (530%) too low, the measured ones lay between our lowest and typical ones, and one of three orders was wrong. In small molecules all four functionals put such tops about 0.2 eV (15%) under CCSD(T)'s, so their agreement doesn't bound the error. A typical value is also unsure by about 0.2 eV (11 to 27%), from the choice of bonds. In films with a metal, a harder search moved values by up to 0.4 eV (about half their size), and a large molecule's typical ones by far more."], "members": [{"member": "H₂", "note": "It's over 3 bonds. M and X stay bonded at 1 of them.", "r²SCAN+rVV10": 1.04, "r²SCAN": 1.17, "rev-vdW-DF2": 1.12, "PBE0-D3(BJ)": 1.01}, {"member": "NH₃", "note": "It's over 3 bonds. M and X stay bonded at 2 of them. A doubt at one of them: With the gas taken from the path's start, the film relaxes to a form 0.30 eV over its first, so energies over the bare film may be too high by as much, and the barrier off by as much. A doubt at one of them: With the gas taken from the path's start, the film relaxes to a form 0.30 eV over its first, so energies over the bare film may be too high by as much, and the barrier off by as much.", "r²SCAN+rVV10": 0.97, "r²SCAN": 1.33, "rev-vdW-DF2": 1.1, "PBE0-D3(BJ)": 1.11}, {"member": "H₂O", "note": "It's over 3 bonds. The potential found a path of this reaction's own at only 15 of 24 random bonds. M and X stay bonded at 3 of them.", "r²SCAN+rVV10": -0.34, "r²SCAN": -0.05, "rev-vdW-DF2": -0.08, "PBE0-D3(BJ)": -0.15}, {"member": "HF", "note": "It's over 3 bonds. The potential found a path of this reaction's own at only 10 of 24 random bonds. M and X stay bonded at 2 of them. A doubt at one of them: With the gas taken from the path's start, the film relaxes to a form 0.42 eV over its first, so energies over the bare film may be too high by as much.", "r²SCAN+rVV10": -0.47, "r²SCAN": -0.25, "rev-vdW-DF2": -0.17, "PBE0-D3(BJ)": -0.21}, {"member": "H₂S", "note": "It's over 3 bonds. The potential found a path of this reaction's own at only 10 of 24 random bonds. M and X stay bonded at 1 of them. A doubt at one of them: With the gas taken from the path's start, the film relaxes to a form 0.61 eV over its first, so energies over the bare film may be too high by as much.", "r²SCAN+rVV10": 1.28, "r²SCAN": 1.75, "rev-vdW-DF2": 1.41, "PBE0-D3(BJ)": 1.27}, {"member": "HCl", "note": "It's over 3 bonds. M and X stay bonded at 2 of them. A doubt at one of them: With the gas taken from the path's start, the film relaxes to a form 0.87 eV over its first, so energies over the bare film may be too high by as much.", "r²SCAN+rVV10": 0.58, "r²SCAN": 0.97, "rev-vdW-DF2": 0.89, "PBE0-D3(BJ)": 0.63}, {"member": "HBr", "note": "It's over 3 bonds. The potential found a path of this reaction's own at only 12 of 24 random bonds. M and X stay bonded at 1 of them. A doubt at one of them: With the gas taken from the path's start, the film relaxes to a form 2.11 eV over its first, so energies over the bare film may be too high by as much. A doubt at one of them: With the gas taken from the path's start, the film relaxes to a form 0.21 eV over its first, so energies over the bare film may be too high by as much.", "r²SCAN+rVV10": 1.4, "r²SCAN": 1.85, "rev-vdW-DF2": 1.65, "PBE0-D3(BJ)": 1.34}], "agreement": {"margin": 0.1, "all methods": {"on_each_member's_sign": {"agree": 6, "disagree": 0, "too_close_to_tell": 1}, "on_each_pair's_order": {"agree": 18, "disagree": 0, "too_close_to_tell": 3}}, "r²SCAN against r²SCAN+rVV10": {"on_each_member's_sign": {"agree": 6, "disagree": 0, "too_close_to_tell": 1}, "on_each_pair's_order": {"agree": 19, "disagree": 0, "too_close_to_tell": 2}, "mean_difference": 0.33, "mean_absolute_difference_as_percent_of_the_mean_size": 38.0, "mean_absolute_difference_in_changes_between_members_as_percent_of_their_mean_size": 17.0}, "rev-vdW-DF2 against r²SCAN+rVV10": {"on_each_member's_sign": {"agree": 6, "disagree": 0, "too_close_to_tell": 1}, "on_each_pair's_order": {"agree": 19, "disagree": 0, "too_close_to_tell": 2}, "mean_difference": 0.209, "mean_absolute_difference_as_percent_of_the_mean_size": 24.0, "mean_absolute_difference_in_changes_between_members_as_percent_of_their_mean_size": 12.5}, "PBE0-D3(BJ) against r²SCAN+rVV10": {"on_each_member's_sign": {"agree": 7, "disagree": 0}, "on_each_pair's_order": {"agree": 18, "disagree": 0, "too_close_to_tell": 3}, "mean_difference": 0.0771, "mean_absolute_difference_as_percent_of_the_mean_size": 12.2, "mean_absolute_difference_in_changes_between_members_as_percent_of_their_mean_size": 16.6}}}]}